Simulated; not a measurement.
{"formula": "Sr3SnSe4", "space_group": "Pmm2", "property": "orbital make-up of the electronic states", "method": {"name": "r²SCAN+rVV10, with Löwdin's projections of the states", "program": "our DFT code", "known_error": "In our tests on 61 crystals, our DFT code and VASP agreed within 0.05 eV on a centre and 1 point on a share nine times in ten, but another choice of orbitals often changes a share by 10 to 60% of itself, and typically moves a centre by 0.1 eV, or by 0.3 for an early metal's d and 0.7 for a metal's p."}, "notes": ["Our DFT code projects the states on free atoms' orbitals, made orthogonal by Löwdin's method, and our own script averages over energy, so counts and shares are approximate.", "A shell's centre is the mean energy of the middle 80% of its filled states, over all its element's atoms, and its marks are the means around their 10% and 90% points. Its count includes its share of the bonds, so a formally empty shell has one too.", "Energies are from the valence-band top, and states are counted down to −17 eV. A shell may have gaps between its marks, so its centre is a mean and needn't be a level. Weight in a distant band can pull a mark far out, and the centre too.", "The shares of the highest filled and the lowest empty state are means over any states that are degenerate with them. Those within 0.3 eV can differ, since a flatter band nearby can outweigh that state.", "The rest of the states lies in shells that aren't named, such as most elements' outer s, or in no orbital, as between the atoms. Most metals' empty p shells aren't projected on, so their neighbours' counts and shares take in part of that weight.", "The empty d shell of Sr is projected on for the shares, and not for the counts.", "The d shell of Sr is wide enough to take in part of the neighbours' states, so its weight in the filled states can be too high.", "These states are calculated without spin–orbit coupling, which would split Se 4p and Sn 5p."], "caution": "The crystal's structure or ground state is in some doubt; see the notes after the results.", "values": {"filled_shells": {"Sn 5s": {"electrons_per_atom": 1.9, "centre_eV": -5.85, "lower_mark_eV": -8.4, "upper_mark_eV": -0.8}, "Sn 5p": {"electrons_per_atom": 1.8, "centre_eV": null, "lower_mark_eV": null, "upper_mark_eV": -1.5}, "Se 4p": {"electrons_per_atom": 5.2, "centre_eV": -2.41, "lower_mark_eV": -3.6, "upper_mark_eV": -1.5}}, "shares_within_0.3_eV_of_the_valence_band_top_percent": {"Se 4p": 48, "Sn 5s": 32, "Sn 5p": 10, "Sr 4d": 8, "the rest": 3}, "shares_within_0.3_eV_of_the_conduction_band_bottom_percent": {"Sn 5p": 73, "Se 4p": 9, "Sn 5s": 2, "Sr 4d": 1, "the rest": 14}, "shares_of_the_highest_filled_state_percent": {"Se 4p": 49, "Sn 5s": 36, "Sr 4d": 9, "Sn 5p": 3, "the rest": 3}, "shares_of_the_lowest_empty_state_percent": {"Sn 5p": 78, "Se 4p": 6, "Sn 5s": 1, "the rest": 15}}, "structure": {"cell": {"a": 4.365, "b": 12.399, "c": 4.412}, "sites": [["Sr", "1a", 0, 0, 0], ["Sr", "2h", 0.5, 0.2528, 0.4968], ["Sn", "1b", 0, 0.5, 0.014], ["Se", "1c", 0.5, 0, 0.4998], ["Se", "1d", 0.5, 0.5, 0.4311], ["Se", "2g", 0, 0.2526, 0.9985]], "relaxed_in": "r²SCAN+rVV10", "starting_structure": "a calculated one from the Open Quantum Materials Database"}, "ground_state": {"method": "r²SCAN+rVV10", "program": "our DFT code", "energy_above_hull_meV_per_atom": 20, "magnetic_order": "none"}, "notes_on_the_results": {"notes": ["Part of Sn 5p lies far down, among the s bands, which pull its lower mark down to −11.0 eV, and can pull its centre too, which comes out at −3.78 eV, so neither is given as a value.", "The remaining notes are on the crystal's structure and ground state.", "At its size, the gap in r²SCAN+rVV10 is typically 20 to 40% too narrow, by our tests, and can be under half the real one."]}, "run_times": {"this_property": ["Our DFT code, r²SCAN+rVV10 single point with density of states, 2 runs (8 atoms, 147 k-points, 845-point k-mesh for the density of states): 30 s each on 16 vCPUs (AMD EPYC).", "Of these, the runs added for the analysis of the shells (methods run: r²SCAN+rVV10) used 8.0 vCPU-minutes.", "Of these, the runs added for the analysis of the band edges (methods run: r²SCAN+rVV10) used 8.0 vCPU-minutes.", "A calculation may also rest on runs that weren't added for it."]}}